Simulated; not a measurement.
{"formula": "Pb3O4", "space_group": "P4_2/mbc", "property": "elastic stiffness", "method": {"name": "r²SCAN, from the stresses under strains of about 1% with the atoms relaxed, at 0 K", "program": "dft", "known_error": "In our tests of r²SCAN on semiconductors and insulators without moments, the bulk modulus was typically 6% from the measured one (167 crystals), and the shear modulus 4%, mostly too high (57)."}, "notes": ["The constants are the independent ones, in Voigt's notation, with x along a and y in the plane of a and b.", "The values leave out spin–orbit coupling.", "The remaining notes are on the crystal's structure and ground state.", "The gap in r²SCAN is typically 20 to 30% too narrow, by our tests."], "caution": "Some of these results are doubtful; see the notes after them.", "structure": {"cell": {"a": 8.903, "c": 6.629}, "sites": [["Pb", "4d", 0, 0.5, 0.25], ["Pb", "8h", 0.1453, 0.1641, 0], ["O", "8g", 0.329, 0.829, 0.25], ["O", "8h", 0.0946, 0.6341, 0]], "relaxed_in": "r²SCAN", "starting_structure": "a measured one from the Crystallography Open Database"}, "values": {"bulk_modulus_GPa": null, "shear_modulus_GPa": null, "young_modulus_GPa": null, "poisson_ratio": null, "elastically_stable": null, "elastic_constants_GPa": {"C11": 49.2, "C12": 48.4, "C13": 30.7, "C33": 115, "C44": 16.1, "C66": 28.7}, "density_g_per_cm3": 8.67}, "measured": ["Measured: density 9.07 g/cm³ (minium, 298 K).", "Measured: density 9.1 g/cm³ (298 K)."], "ground_state": {"method": "r²SCAN", "program": "dft", "energy_above_hull_meV_per_atom": 0, "magnetic_order": "none"}, "notes_on_the_results": {"notes": ["Hill's mean would give a bulk modulus of 46.9 GPa and a shear modulus of 10.5 GPa. Those may be far off, and don't count as results, since a strain in the proportions ε₁ = 1, ε₂ = −1 costs too little to tell whether the crystal is mechanically stable.", "The remaining notes are on the crystal's structure and ground state.", "The crystal's relaxation began in space group Pbam with 28 atoms in the primitive cell, and ended within 0.03 Å of the higher symmetry of space group P4_2/mbc."]}, "run_times": {"this_property": ["r²SCAN relaxation in a fixed cell for the elastic constants, 7 runs (28 atoms, 54 k-points): from 32 s (1 step) to 4.5 min (6 steps) on 16 vCPUs, summing to 9.9 min."]}}